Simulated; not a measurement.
{"formula": "K2InMoF6", "space_group": "Pmmn", "property": "magnetic ground state among collinear orders", "method": {"name": "r²SCAN+U (U = 2.7 eV on Mo)", "program": "dft", "known_error": "On oxides and halides with a U in our tests, it told rightly whether a magnet has a net moment or is an antiferromagnet in 158 of 184, missed measured ordered moments by 0.3 μB on average, and gave an order to 10 of 11 that really have none. Its competing phases and elements may have used any of our builds. Put on one zero, their energies agreed within 0.13 meV per atom in nine of ten, but about one magnetic run in fifty ended in another state."}, "notes": ["The moments are spins alone, and a site's is that within a sphere whose radius is about 0.4 of its atom's shortest bond. That holds only a third to three quarters of a 4d or 5d ion's spin.", "A label such as F1 counts that element's sites, in the structure's order.", "The gap in r²SCAN+U may be too narrow, but a U on Mo or W can also open a gap in a crystal that is really a metal."], "caution": "Some of these results are doubtful; see the notes after them.", "structure": {"origin_choice": 2, "cell": {"a": 6.114, "b": 8.791, "c": 7.527}, "sites": [["K", "4e", 0.25, 0.0347, 0.1979], ["In", "2a", 0.25, 0.25, 0.7258], ["Mo", "2b", 0.25, 0.75, 0.845], ["F", "4e", 0.25, 0.5146, 0.8522], ["F", "4f", -0.0011, 0.25, 0.3322], ["F", "4f", 0.5082, 0.25, 0.9561]], "relaxed_in": "r²SCAN+U (U = 2.7 eV on Mo)", "starting_structure": "a calculated one from the Alexandria database"}, "values": {"magnetic_order": "ferromagnetic", "kind_of_order_is_decided_in_this_method": false, "net_moment_μB_per_formula_unit": 3.0, "magnetisation_T": 0.17, "site_moments_μB": {"Mo": 1.69, "F1": 0.03, "F2": 0.04}, "list_of_orders": [{"order": "spins opposed in none of the Mo–Mo pairs at 5.84 Å, none at 6.11 Å and all at 7.46 Å", "energy_meV_per_magnetic_atom": -0.1}, {"order": "parallel spins", "energy_meV_per_magnetic_atom": 0}, {"order": "spins opposed in half of the Mo–Mo pairs at 5.84 Å, none at 6.11 Å and half at 7.46 Å", "energy_meV_per_magnetic_atom": 0.1}, {"order": "spins opposed in half of the Mo–Mo pairs at 5.84 Å, all at 6.11 Å and half at 7.46 Å", "energy_meV_per_magnetic_atom": 0.1}, {"order": "spins opposed in all of the Mo–Mo pairs at 5.84 Å, none at 6.11 Å and none at 7.46 Å", "energy_meV_per_magnetic_atom": 0.2}]}, "ground_state": {"method": "r²SCAN+U", "program": "dft", "energy_above_hull_meV_per_atom": 82}, "notes_on_the_results": {"notes": ["By their coarse meshes of k-points, the list's energies can be several meV off.", "The lowest orders that were compared lie within 1 meV per magnetic atom of each other, so in this method the crystal would order only below about 10 K, if at all, unless other pairs of spins couple more strongly.", "The lowest calculated mixture of competing phases rests on the fitted energy of Mo, with which that metal's compounds are usually off by 0.1 eV for each of its atoms, and seldom by over 0.3. Alloys and other metal-rich compounds of Mo are left out in r²SCAN+U, and one of them might lower the mixture.", "The magnetic order is undecided, since the lowest states are too close to rank with confidence. One of them has opposed spins and no net moment, and the values are for another.", "This is the lowest state found from seven collinear starts. The list's distances and energies, per Mo, are from rougher runs with fewer k-points, on the structure relaxed from parallel spins. With the full k-points, and relaxed only where that promised a gain, the best other state lies within 0.1 meV per Mo of it. In the rougher runs, an opposed order at +0.1 meV per Mo has a gap in r²SCAN+U that is 0.08 eV wider than parallel spins'. The list leaves out further states, from +0.3 up."]}}